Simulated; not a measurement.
{"formula": "FrMoF6", "space_group": "Immm", "property": "electric field gradients and quadrupole couplings", "method": {"name": "r²SCAN+U (U = 2.7 eV on Mo)", "program": "dft", "known_error": "In our tests on 74 crystals, none a known magnet or with a U, 83 quadrupole couplings lay typically 10% from the measured ones, but small ones can be far off, and in four salts with nearly degenerate d orbitals Fe's Mössbauer splittings were mostly 1.6 to 3 times too large."}, "notes": ["The gradients are for atoms at rest. Vzz is the tensor's principal value of largest size. A coupling is the size of eQVzz/h, for the isotope's tabulated quadrupole moment Q (Stone, IAEA, INDC(NDS)-0833, 2021). A site's number counts its element's sites in the structure's order.", "We haven't compared a gradient at Fr with measurement, so the known error doesn't cover it.", "The gradients are those of the magnetic state, whose order, uneven filling of the orbitals or slight distortion can give a site a gradient or an asymmetry that the structure's symmetry forbids. Where it makes a site's atoms differ, the largest is given. An NQR line leaves out the hyperfine field of that order, which would split it.", "The values leave out spin–orbit coupling.", "The remaining notes are on the crystal's structure and ground state.", "Nearly all the compounds of Fr from which the hull is built are copies of like elements' compounds, so a missing competing phase is likelier than usual.", "The gap in r²SCAN+U may be too narrow, but a U on Mo or W can also open a gap in a crystal that is really a metal.", "r²SCAN+U can choose the wrong magnetic order, or give one to a crystal that really has none.", "A U can give moments to a compound with one d electron that really has none, as it does the metal SrVO₃, and VO₂, whose ions really pair.", "With a U, an order of the d orbitals can distort a crystal far more than it really does."], "caution": "Some of these results are doubtful; see the notes after them.", "structure": {"cell": {"a": 6.976, "b": 7.155, "c": 9.93}, "sites": [["Fr", "2a", 0, 0, 0], ["Mo", "2c", 0.5, 0.5, 0], ["F", "4i", 0, 0, 0.3078], ["F", "8n", 0.314, 0.3096, 0]], "relaxed_in": "r²SCAN+U (U = 2.7 eV on Mo)", "starting_structure": "a guess, made by putting other elements into another crystal's structure, with its cell estimated from like compounds, by learned potentials and a fit to DFT's volumes"}, "values": {"sites": {"Fr": {"Vzz_1e21_V_per_m2": -4.86, "asymmetry": 0.05}, "Mo": {"Vzz_1e21_V_per_m2": 17.5, "asymmetry": 0.06, "Vzz_axis": "along b", "isotope": "95Mo", "quadrupole_coupling_size_MHz": 9.3, "highest_NQR_line_MHz": 2.79}, "F1": {"Vzz_1e21_V_per_m2": 7.95, "asymmetry": 0.86}, "F2": {"Vzz_1e21_V_per_m2": 6.64, "asymmetry": 0.51}}}, "ground_state": {"method": "r²SCAN+U", "program": "dft", "energy_above_hull_meV_per_atom": 0, "magnetic_order": "ferromagnetic", "kind_of_order_is_decided_in_this_method": false}, "notes_on_the_results": {"notes": ["By Löwdin's projections, Mo's d orbitals hold 3.54 electrons, and dxy + dx²−y² − (dxz + dyz)/2 − dz² is +0.59, with z along the axis of Vzz. These counts move charge from anions to cations, so they compare only between sites with like neighbours, and to about 0.03 electron. A positive imbalance makes Vzz more positive, but uneven p orbitals, which aren't counted, often outweigh it.", "Where the asymmetry is near 1, Vzz's sign and axis say little.", "The remaining notes are on the crystal's structure and ground state.", "The crystal's relaxation began in space group Fm-3m with 8 atoms in the primitive cell, and didn't keep that symmetry.", "The magnetic order is undecided, since the lowest states are too close to rank with confidence.", "The electrons with a U may settle in several states, and this is the lowest that a search found in this cell."]}, "run_times": {"this_property": ["r²SCAN+U single point with electric field gradients (8 atoms, 192 k-points, spin-polarised): 56 s on 4 vCPUs (Intel Xeon).", "r²SCAN+U single point (8 atoms, 192 k-points, spin-polarised): 66 s on 4 vCPUs (Intel Xeon).", "Together these used 8.1 vCPU-minutes."]}}